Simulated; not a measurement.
{"formula": "SmScO3", "space_group": "Pnma", "property": "the elastic constants, and the bulk, shear and Young's moduli", "method": {"name": "small strains, starting from the crystal as relaxed in optB88-vdW", "program": "VASP 6.6.1", "run_in": "optB88-vdW", "as_run": ["VASP strained the relaxed crystal, in optB88-vdW."], "in_general": "The cell is strained slightly along each independent direction, its atoms are relaxed, and the elastic constants are read from the stresses, in the ground state's own method and magnetic order. The moduli are Hill's means for a dense polycrystal at 0 K. They say how a perfect crystal gives at first, and nothing of when it yields or breaks. Our DFT code, VASP or ABINIT gives the forces and stresses, and our own scripts fit the constants to them. Outside our DFT code they also relax the atoms, and they correct VASP's stress for its cutoff.", "caveats": ["Our PAW files hold the 4f electrons of Sm in the core, as those of a trivalent ion, so its 4f moments and levels are left out unless a method treats that shell by name."]}, "notes": ["VASP strained the relaxed crystal, in optB88-vdW."], "values": {"bulk_modulus_in_GPa": 170, "shear_modulus_in_GPa": 86, "Young's_modulus_in_GPa": 220}, "structure": {"cell": {"a": 5.795, "b": 7.981, "c": 5.529}, "sites": [["Sm", "4c", 0.0606, 0.25, 0.483], ["Sc", "4a", 0, 0, 0], ["O", "4c", 0.4547, 0.25, 0.6161], ["O", "8d", 0.197, 0.5607, 0.6948]], "relaxed_in": "optB88-vdW", "starting_structure": "a measured one from the Crystallography Open Database"}, "notes_on_the_results": {"notes": ["Elastic constants in GPa (atoms relaxed under strains of about 1%, x along a and y in the plane of a and b): C₁₁ = 299, C₁₂ = 116, C₁₃ = 127, C₂₂ = 250, C₂₃ = 110, C₃₃ = 283, C₄₄ = 84.8, C₅₅ = 82.6, C₆₆ = 104.", "A polycrystal, by Hill's mean: bulk modulus 170 GPa, shear modulus 85.6 GPa, Young's modulus 220 GPa, Poisson's ratio 0.28."]}, "run_times": {"this_calculation": ["The learned potential PET-OMat, finite-difference Hessian to precondition DFT's relaxation, 7 runs (20 atoms): 8 to 11 s each on 4 vCPUs (Intel Xeon), summing to 74 s.", "VASP, optB88-vdW relaxation in a fixed cell for the elastic constants, 7 runs (20 atoms, 72 k-points): from 2.3 min to 11 min (both of those: 3 steps) on 32 vCPUs, summing to 40 min.", "Together these used 21 vCPU-hours."]}}